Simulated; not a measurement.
{"formula": "Y3RuZn2", "space_group": "P4/mmm", "property": "Mössbauer parameters", "of": {"nucleus": "99Ru"}, "method": {"name": "r²SCAN", "program": "dft", "known_error": "In our tests its isomer shifts missed 11 measured ones by 0.06 mm/s on average, of a range of 1.9."}, "notes": ["The parameters are for atoms at rest. Velocities are for the γ ray of 89.4 keV. The coupling is eQVzz, for the excited level's tabulated quadrupole moment Q of +231 mb (Stone, IAEA, INDC(NDS)-0833, 2021).", "The isomer shift is against Ru metal, from the density at the nucleus by a straight line that is fitted to the measured shifts of 11 sites. Four of those are complex ions, which we calculated in salts of our own choice. We haven't compared this nucleus's calculated couplings with measured ones."], "caution": "The crystal's structure or ground state is in some doubt; see the notes after the results.", "values": {"sites": {"Ru": {"isomer_shift_mm_per_s": -0.12, "quadrupole_coupling_mm_per_s": 0.23, "Vzz_1e21_V_per_m2": 3.0, "asymmetry": 0, "Vzz_axis": "along c"}}}, "structure": {"cell": {"a": 3.5, "c": 10.591}, "sites": [["Y", "1a", 0, 0, 0], ["Y", "2g", 0, 0, 0.3463], ["Ru", "1d", 0.5, 0.5, 0.5], ["Zn", "2h", 0.5, 0.5, 0.1706]], "relaxed_in": "r²SCAN", "starting_structure": "a calculated one from the Alexandria database"}, "ground_state": {"method": "r²SCAN", "program": "dft", "energy_above_hull_meV_per_atom": 6, "magnetic_order": "none"}, "notes_on_the_results": {"notes": ["By Löwdin's projections, Ru's d orbitals hold 7.56 electrons, and dxy + dx²−y² − (dxz + dyz)/2 − dz² is −0.06, with z along the axis of Vzz. These counts move charge from anions to cations, so they compare only between sites with like neighbours, and to about 0.03 electron. A positive imbalance makes Vzz more positive, but uneven p orbitals, which aren't counted, often outweigh it.", "The remaining notes are on the crystal's structure and ground state.", "Another structure of this formula, one built by analogy with a form of Y₃RuRh₂, in space group Cmmm, lies 6 meV per atom below the crystal."]}, "run_times": {"this_property": ["r²SCAN single point with electric field gradients (6 atoms, 3,240 k-points): 12 s on 16 vCPUs (AMD EPYC).", "r²SCAN single point with electric field gradients (6 atoms, 1,352 k-points): 20 s on 4 vCPUs (AMD EPYC).", "r²SCAN single point (6 atoms, 726 k-points): 13 s on 4 vCPUs (AMD EPYC).", "Together these used 5.4 vCPU-minutes."]}}